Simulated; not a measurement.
{"title": "On fluorinated rutile SnO₂(110), with 9.3 F per nm², one Sn atom takes 1 tfac in exchange for the surface's halide", "sort": "ligand exchange", "process": "A model of a step in thermal atomic layer etching. Materials and reagents are varied systematically, so this pair needn't be a known or workable etch.", "surface": "fluorinated rutile SnO₂(110), with 9.3 F per nm². The reacting atom is one of the top Sn atoms, chosen for its bonds to F. It starts with 5 O and 1 F as neighbours, of which 1 F is terminal.", "notation": "Each energy is that of its equation's right side less the left, so it's negative where energy is released. What isn't in square brackets is a gas. tfac is trifluoroacetylacetonate.", "series": [{"series": "On fluorides and fluorinated surfaces, a metal atom takes 1 tfac in exchange for the surface's halide", "what_changes": "the surface", "here": "fluorinated rutile SnO₂(110), with 9.3 F per nm²"}, {"series": "On fluorinated rutile SnO₂(110), with 9.3 F per nm², one Sn atom takes 1 of an anionic ligand in exchange for the surface's halide", "what_changes": "the ligand", "here": "tfac"}, {"series": "On fluorinated rutile SnO₂(110), with 9.3 F per nm², one Sn atom takes one tfac after another", "what_changes": "their number", "here": 1}], "method": {"slab": "The slab was cut from the bulk crystal, with 4 trilayers, of which the lowest 2 are held. Some of the top layer's O were each exchanged for two F, at places that were sought with the learned potential PET-MAD and ranked in r²SCAN+rVV10. Its back has the same ending, which is held too. For this record DFT relaxed all but the 78 held atoms of the slab's 156 (Sn₄₈O₈₄F₂₄), in a periodic cell of 11.71 by 11.71 Å at 70° (1.29 nm²) that is 35 Å high.", "dft": "Plane-wave PAW DFT in our DFT code, with a cutoff of 570 eV (around which the plane waves fade out), the Γ point alone, Gaussian smearing of 0.02 eV and a dipole correction. Each gas is one molecule in a box, at the same cutoff. Structures were converged on r²SCAN+rVV10's own forces, to 0.03 eV/Å unless a doubt says otherwise, by our optimiser, in which a learned potential only chooses the next point. Each energy is then a single point with a search for lower electronic states, magnetic ones included. The values in HSE06-D3(BJ), rev-vdW-DF2, RPBE and ωB97M-V are such single points on r²SCAN+rVV10's structures, and not those methods' own minima or saddles. RPBE has no dispersion term, so can put a state that dispersion binds, as it does a large adsorbed molecule, far too high.", "search": "Each changed surface was searched with the potential PET-MAD-S 1.6, learned from r²SCAN without spin, with D3(BJ) added, in 144 to 768 relaxations from random starts, short hot dynamics, ligands placed anew and hops of anions. Only forms in which every ligand is whole and bonded to the reacting atom, and no other metal atom has moved by over 1.6 Å, were counted. Those counts include a deeper search, from new starts and with more moves of anions, for the surface without its Sn atom and 4 F. The vacancy was also searched without the limit on moves, which gained 0.1 eV at most. Molecules' shapes and spins were searched with the learned potential OrbMol-v2. DFT relaxed the lowest one or few of each, and its own lowest is given. A lower form may exist."}, "known_errors": ["This sort missed our check against the temperatures at which chlorosilanes and TiCl₄ begin to etch fluoride powders, which tests only an order. Over 17 cases, the energy of an atom's whole removal from one flat face in r²SCAN+rVV10 put 28 of 38 like pairs (74%) in the measured order, where the mark was 75% and chance gives 50%. Those cases rest on seven slabs, and no other ligand or sort of surface was tested.", "A search with twice the effort and another seed led DFT to a form of one of the changed surfaces over 0.1 eV lower in 11 of 46 repeated cases (by up to 1.33 eV). Those repeats were made without any deeper search. On halides, slabs with 1.5 to 2.1 times the atoms changed 12 cases' energies by 0.076 eV on average (2.1% of their mean size), and by at most 0.22. VASP, on the same structures and where it found the same total moments, changed 26 cases' energies by 0.035 eV on average (1.3% of their mean size), and by at most 0.18. A finer k-mesh changed 24 cases' energies by 0.007 eV on average (0.2% of their mean size), and by at most 0.08.", "With two or more ligands on the atom, one search alone can miss a far lower form. ", "Molecules and crystals passed our check of the changes between like cases, against measured or tabulated enthalpies, which include the vibrations that these energies lack. r²SCAN+rVV10's mean errors, with their shares of the enthalpies' mean size, were 0.17 eV (5%) for 19 sublimations of halides, 0.10 eV (9%) for 13 gaseous dimers and adducts, 0.31 eV (33%) for 9 gas reactions that each exchange two to four F for Cl (half of it from InF₃ alone) and 0.33 eV (35%) for 4 reactions that form gaseous acetylacetonates. In the first two groups its values mostly lie above the enthalpies. On r²SCAN+rVV10's structures the four shares were 4, 8, 50 and 52% in HSE06-D3(BJ); 11, 10, 39 and 46% in rev-vdW-DF2; 43, 42, 41 and 53% in RPBE; 4, 5, 35 and 24% in ωB97M-V.", "Energies are electronic ones, extrapolated to no smearing, with no zero-point, thermal or entropy terms and no spin–orbit coupling. They hold for this slab and coverage, and the slab's size wasn't varied for this case.", "These are differences between minima. No barrier was calculated, nor any decomposition of the ligands, and each gas is the one written molecule, though some would condense or form larger ones."], "doubts": ["Binding on this face changes with the number of layers. On the bare slab, split water is bound about 0.1 eV (6%) more weakly than with five or six."], "values": [{"quantity": "energy to take up the last ligand from its acid", "definition": "[the starting surface] + Htfac → [the surface with 1 tfac on its Sn atom and 1 F fewer] + HF", "eV": {"r²SCAN+rVV10": 0.19, "HSE06-D3(BJ)": 0.24, "rev-vdW-DF2": 0.36, "RPBE": 1.41}, "agreement": "The 3 methods with dispersion agree on the sign, and span 0.17 eV, or 89% of r²SCAN+rVV10's value. RPBE, without dispersion, has the same sign as r²SCAN+rVV10."}, {"quantity": "energy for the atom to leave with its ligands", "definition": "[the surface with 1 tfac on its Sn atom and 1 F fewer] → [the surface without its Sn atom and 4 F] + SnF₃(tfac)", "eV": {"r²SCAN+rVV10": 5.43, "HSE06-D3(BJ)": 5.21, "rev-vdW-DF2": 4.15, "RPBE": 1.3}, "agreement": "The 3 methods with dispersion agree on the sign, and span 1.28 eV, or 24% of r²SCAN+rVV10's value. RPBE, without dispersion, has the same sign as r²SCAN+rVV10."}, {"quantity": "energy for the atom to leave as its plain halide", "definition": "[the starting surface] → [the surface without its Sn atom and 4 F] + SnF₄", "eV": {"r²SCAN+rVV10": 5.96, "HSE06-D3(BJ)": 5.73, "rev-vdW-DF2": 4.69, "RPBE": 2.67, "ωB97M-V": 5.98}, "agreement": "The 4 methods with dispersion agree on the sign, and span 1.29 eV, or 22% of r²SCAN+rVV10's value. RPBE, without dispersion, has the same sign as r²SCAN+rVV10."}, {"quantity": "energy of the whole removal from this site", "definition": "[the starting surface] + Htfac → [the surface without its Sn atom and 4 F] + SnF₃(tfac) + HF", "eV": {"r²SCAN+rVV10": 5.62, "HSE06-D3(BJ)": 5.45, "rev-vdW-DF2": 4.5, "RPBE": 2.71, "ωB97M-V": 5.64}, "agreement": "The 4 methods with dispersion agree on the sign, and span 1.14 eV, or 20% of r²SCAN+rVV10's value. RPBE, without dispersion, has the same sign as r²SCAN+rVV10."}], "states": {"about": "All of these are r²SCAN+rVV10's, unless a key names another method. An atom's number is its place in the cell, and a bonded neighbour is any atom within about 1.3 times the sum of the covalent radii. A slab's gap and edges are those of the whole thin slab at its k-points, surface states and underside included, so they aren't the material's own. Where a molecule has no bound empty level, its LUMO is a state of its box. The dipole is the whole cell's, and is positive where its positive end is on top. Numbers differ from state to state. Positions are those of the reacting atom, its ligands and their bonded neighbours, or of the atoms around a vacancy, with the vacuum along +z.", "each": [{"state": "the starting surface", "formula": "Sn₄₈O₈₄F₂₄", "bonded_neighbours_Å": {"Sn139": "F151 1.90, O109 2.09, O123 2.09, O131 2.09, O127 2.09, O121 2.09"}, "bonds_that_tie_it_to_the_surface_Å": {"Sn139": [2.09, 2.09, 2.09, 2.09, 2.09]}, "bader_charges_e": {"Sn139": 2.65}, "gap_eV": {"r²SCAN+rVV10": 2.17, "HSE06-D3(BJ)": 3.29}, "band_edges_from_the_vacuum_eV": {"r²SCAN+rVV10": {"highest_filled": -9.93, "lowest_empty": -7.76}, "HSE06-D3(BJ)": {"highest_filled": -10.93, "lowest_empty": -7.64}}, "dipole_e_Å": -0.01, "positions_Å": "O109 7.16 0.92 16.07; O121 9.24 0.74 18.04; O123 6.62 -1.09 18.04; O127 5.08 1.10 18.04; O131 7.70 2.94 18.04; Sn139 7.16 0.92 18.15; F151 7.16 0.92 20.05"}, {"state": "the surface with 1 tfac on its Sn atom and 1 F fewer", "formula": "Sn₄₈C₅H₄O₈₆F₂₆", "other_starts_relaxed_by_dft_lie_higher_by_eV": [0.07, 0.34, 0.35], "bonded_neighbours_Å": {"Sn139": "O156 2.03, O127 2.05, O109 2.07, O131 2.08, O121 2.08, O123 2.08"}, "bonds_that_tie_it_to_the_surface_Å": {"Sn139": [2.05, 2.07, 2.08, 2.08, 2.08]}, "ligands'_bonds_to_metal_atoms_Å": ["tfac: O156–Sn139 2.03, O165–Sn134 2.13"], "rise_from_its_starting_place_Å": -0.05, "bader_charges_e": {"Sn139": 2.64, "O156": -1.25, "O165": -1.21, "sum over the ligands": -0.57}, "gap_eV": {"r²SCAN+rVV10": 0.92, "HSE06-D3(BJ)": 1.55}, "band_edges_from_the_vacuum_eV": {"r²SCAN+rVV10": {"highest_filled": -7.54, "lowest_empty": -6.62}, "HSE06-D3(BJ)": {"highest_filled": -8.05, "lowest_empty": -6.5}}, "dipole_e_Å": 0.81, "positions_Å": "O109 7.20 0.90 16.03; O121 9.20 0.75 18.06; O123 6.64 -1.10 18.05; O127 5.10 1.05 17.80; O131 7.65 2.93 18.08; Sn134 3.96 2.72 18.21; Sn139 7.13 0.92 18.10; O156 7.22 0.73 20.12; C157 7.15 1.26 21.28; C158 8.35 0.90 22.19; F159 7.94 0.04 23.14; F160 9.33 0.31 21.50; F161 8.84 1.98 22.80; C162 6.16 2.02 21.86; C163 4.97 2.41 21.22; C164 3.97 3.30 21.88; O165 4.76 1.98 20.04; H166 6.32 2.33 22.89; H167 4.19 3.46 22.93; H168 2.97 2.86 21.77; H169 3.95 4.26 21.37"}, {"state": "Htfac", "formula": "C₅H₅O₂F₃", "bonded_neighbours_Å": {"H1": "O11 1.02"}, "bader_charges_e": {"H1": 0.65, "O11": -1.19}}, {"state": "HF", "formula": "HF", "bonded_neighbours_Å": {"H1": "F2 0.92"}, "bader_charges_e": {"H1": 0.72, "F2": -0.72}}, {"state": "the surface without its Sn atom and 4 F", "formula": "Sn₄₇O₈₄F₂₀", "other_starts_relaxed_by_dft_lie_higher_by_eV": [0.21, 0.46], "bonded_neighbours_Å": {"O109": "Sn85 1.97, Sn90 1.98", "O121": "Sn135 1.94, Sn143 1.95", "O131": "Sn136 1.94, Sn143 1.95", "O123": "Sn139 1.95, Sn133 1.95", "O127": "Sn139 1.95, Sn134 1.95", "Sn139": "O123 1.95, O127 1.95, O110 2.01, O126 2.16, O129 2.16", "Sn143": "O131 1.95, O121 1.95, O111 2.01, O122 2.11, O132 2.11", "Sn133": "O123 1.95, O128 2.04, O117 2.05, O115 2.06, F144 2.09, F149 2.15"}, "gap_eV": {"r²SCAN+rVV10": 1.68, "HSE06-D3(BJ)": 2.74}, "dipole_e_Å": 1.01, "positions_Å": "O109 7.17 0.92 16.01; O121 9.44 0.78 18.42; O123 6.51 -1.29 18.44; O127 4.86 1.07 18.44; O131 7.81 3.11 18.42; Sn133 7.75 -2.73 18.02; Sn139 4.66 -0.83 18.03; Sn143 9.67 2.67 18.02"}, {"state": "SnF₃(tfac)", "formula": "SnC₅H₄O₂F₆", "other_starts_relaxed_by_dft_lie_higher_by_eV": [0.0], "bonded_neighbours_Å": {"Sn1": "F2 1.90, F3 1.90, F4 1.90, O5 2.05, O14 2.10"}, "bader_charges_e": {"Sn1": 2.71, "F2": -0.7, "F3": -0.71, "F4": -0.7, "O5": -1.2, "O14": -1.21}, "homo_lumo_gap_eV": {"r²SCAN+rVV10": 3.78, "HSE06-D3(BJ)": 4.64}, "positions_Å": "Sn1 10.83 8.24 10.53; F2 10.68 7.46 12.25; F3 11.75 9.88 10.27; F4 12.16 7.08 9.84; O5 9.61 7.60 9.00; C6 8.42 7.99 8.72; C7 7.89 7.30 7.46; F8 8.68 7.57 6.42; F9 6.65 7.69 7.15; F10 7.87 5.97 7.64; C11 7.63 8.90 9.38; C12 8.05 9.58 10.55; C13 7.14 10.56 11.20; O14 9.18 9.41 11.10; H15 6.65 9.11 8.99; H16 7.52 11.57 10.99; H17 7.18 10.43 12.29; H18 6.12 10.49 10.85"}, {"state": "SnF₄", "formula": "SnF₄", "bonded_neighbours_Å": {"Sn1": "F5 1.88, F4 1.88, F2 1.88, F3 1.88"}, "bader_charges_e": {"Sn1": 2.72, "F5": -0.68}}]}, "run_times": ["r²SCAN+rVV10 relaxation in our DFT code, with the learned potential PET-MAD choosing the steps, 10 runs (151 to 169 atoms): 72 to 940 s each on 16 vCPUs (AMD EPYC, Intel Xeon).", "r²SCAN+rVV10 single point in our DFT code, with a search for lower electronic states, 10 runs (151 to 169 atoms): 98 to 758 s each on 16 vCPUs (AMD EPYC, Intel Xeon, Intel Xeon 6975P-C).", "search for low forms with the learned potential PET-MAD and D3(BJ), 5 runs (151 to 169 atoms): 2,344 to 5,797 s each on 16 vCPUs (AMD EPYC, Intel Xeon).", "search for low forms with the learned potential PET-MAD and D3(BJ) (156 atoms): 2,001 s on 32 vCPUs (Intel Xeon).", "rev-vdW-DF2 single point in our DFT code, with a search for lower electronic states, 4 runs (151 to 169 atoms): 67 to 197 s each on 16 vCPUs (AMD EPYC, Intel Xeon).", "RPBE single point in our DFT code, with a search for lower electronic states, 4 runs (151 to 169 atoms): 55 to 121 s each on 16 vCPUs (AMD EPYC, Intel Xeon).", "HSE06-D3(BJ) single point in our DFT code, with a search for lower electronic states (156 atoms): 15 s on one H200.", "ωB97M-V single point in our DFT code, with a search for lower electronic states (156 atoms): 35 s on one H200.", "HSE06-D3(BJ) single point in our DFT code, with a search for lower electronic states (169 atoms): 21 s on one H100.", "search for a molecule's low forms with the learned potential OrbMol-v2, 4 runs (2 to 18 atoms): 13 to 101 s each on 8 vCPUs (AMD EPYC).", "r²SCAN+rVV10 relaxation of a molecule in our DFT code, with the learned potential OrbMol-v2 choosing the steps, 5 runs (2 to 18 atoms): 12 to 141 s each on 16 vCPUs (AMD EPYC, Intel Xeon).", "r²SCAN+rVV10 single point of a molecule in our DFT code, with a search for lower electronic states, 3 runs (15 to 18 atoms): 43 to 76 s each on 16 vCPUs (AMD EPYC, Intel Xeon).", "rev-vdW-DF2 single point of a molecule in our DFT code, with a search for lower electronic states, 2 runs (15 to 18 atoms): 20 to 61 s each on 16 vCPUs (AMD EPYC, Intel Xeon 6975P-C).", "RPBE single point of a molecule in our DFT code, with a search for lower electronic states, 2 runs (15 to 18 atoms): 10 to 16 s each on 16 vCPUs (AMD EPYC).", "HSE06-D3(BJ) single point of a molecule in our DFT code, with a search for lower electronic states, 2 runs (5 to 15 atoms): 10 to 19 s each on one H200.", "ωB97M-V single point of a molecule in our DFT code, with a search for lower electronic states, 2 runs (5 to 15 atoms): 13 to 22 s each on one H200.", "r²SCAN+rVV10 single point of a molecule in our DFT code, with a search for lower electronic states, 2 runs (2 to 5 atoms): 32 to 35 s each on 8 vCPUs (AMD EPYC).", "rev-vdW-DF2 single point of a molecule in our DFT code, with a search for lower electronic states, 2 runs (2 to 5 atoms): 18 to 20 s each on 8 vCPUs (AMD EPYC).", "RPBE single point of a molecule in our DFT code, with a search for lower electronic states, 2 runs (2 to 5 atoms): 9 to 10 s each on 8 vCPUs (AMD EPYC).", "HSE06-D3(BJ) single point of a molecule in our DFT code, with a search for lower electronic states (2 atoms): 19 s on 8 vCPUs (AMD EPYC).", "ωB97M-V single point of a molecule in our DFT code, with a search for lower electronic states (2 atoms): 66 s on 8 vCPUs (AMD EPYC).", "HSE06-D3(BJ) single point in our DFT code, with a search for lower electronic states, 2 runs (151 atoms): 732 to 964 s each on 16 vCPUs (AMD EPYC, Intel Xeon).", "ωB97M-V single point in our DFT code, with a search for lower electronic states, 2 runs (151 atoms): 1,204 to 1,850 s each on 16 vCPUs (AMD EPYC, Intel Xeon).", "HSE06-D3(BJ) single point of a molecule in our DFT code, with a search for lower electronic states (18 atoms): 12 s on one H100.", "ωB97M-V single point of a molecule in our DFT code, with a search for lower electronic states (18 atoms): 24 s on one H100."]}